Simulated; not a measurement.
{"formula": "PdPtB", "space_group": "Pmn2_1", "property": "electric field gradients and quadrupole couplings", "method": {"name": "r²SCAN", "program": "our DFT code", "known_error": "These runs use's own PAW data, which differ from the ground state's."}, "notes": ["The gradients are for atoms at rest. Vzz is the tensor's principal value of largest size. A coupling is the size of eQVzz/h, for the isotope's tabulated quadrupole moment Q (Stone, IAEA, INDC(NDS)-0833, 2021).", "Spin–orbit coupling is left out, which can move the gradients at and beside Pt. In our tests it moved some heavy elements' by next to nothing, and Bi's in Bi₂Se₃ by over half.", "We haven't compared a gradient at Pt with measurement, so the known error doesn't cover it."], "caution": "Some of these results are doubtful; see the notes after them.", "values": {"sites": {"Pd": {"Vzz_1e21_V_per_m2": -5.1, "asymmetry": 0.88, "isotope": "105Pd", "quadrupole_coupling_size_MHz": 81.4, "highest_NQR_line_MHz": 21.9}, "Pt": {"Vzz_1e21_V_per_m2": -15.7, "asymmetry": 0.68, "Vzz_axis": "at 53° to its shortest bond (to B)"}, "B": {"Vzz_1e21_V_per_m2": 0.57, "asymmetry": 0.6, "isotope": "11B", "quadrupole_coupling_size_MHz": 0.559, "highest_NQR_line_MHz": 0.295}}}, "structure": {"cell": {"a": 3.218, "b": 4.431, "c": 5.448}, "sites": [["Pd", "2a", 0, 0.0033, 0], ["Pt", "2a", 0, 0.495, 0.3231], ["B", "2a", 0, 0.7316, 0.6616]], "relaxed_in": "r²SCAN", "starting_structure": "a calculated one from the Open Quantum Materials Database"}, "ground_state": {"method": "r²SCAN", "program": "our DFT code", "energy_above_hull_meV_per_atom": 9, "magnetic_order": "none"}, "notes_on_the_results": {"notes": ["By Löwdin's projections in our DFT code, Pt's d orbitals hold 8.86 electrons, and dxy + dx²−y² − (dxz + dyz)/2 − dz² is +0.09, with z along the axis of Vzz. These counts move charge from anions to cations, so they compare only between sites with like neighbours, and to about 0.03 electron. A positive imbalance makes Vzz more positive, but uneven p orbitals, which aren't counted, often outweigh it.", "The gradient at Pd and Pt is what is left of large parts that cancel. In our repeats of gradients over 0.3 × 10²¹ V/m² that passed our other checks, our DFT code's and VASP's sizes differed by over a quarter at 3 of 36 sites of Pd.", "At Pd and B, a coarser mesh of k-points may change the gradient by up to a quarter, or by 0.04 × 10²¹ V/m² where it is small.", "Where the asymmetry is near 1, Vzz's sign and axis say little.", "The remaining notes are on the crystal's structure and ground state.", "The crystal lies 9 meV per atom above another structure of this formula, one from Alexandria in space group Pmn2_1 too but with its atoms arranged differently."]}, "run_times": {"this_property": ["Our DFT code, r²SCAN single point with electric field gradients (6 atoms, 5,016 k-points): 88 s on 4 vCPUs (Intel Xeon).", "Our DFT code, r²SCAN single point with electric field gradients on a coarser k-mesh as a check (6 atoms, 2,240 k-points): 55 s on 4 vCPUs (Intel Xeon).", "Our DFT code, r²SCAN single point (6 atoms, 1,056 k-points): 28 s on 4 vCPUs (AMD EPYC).", "Together these used 11 vCPU-minutes."]}}